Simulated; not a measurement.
{"layers_of": "H", "formula": "H", "series": "Only the coverage changes.", "face": "Ru(10-11)", "about": "Part of a network of reactions for the thermal atomic layer deposition of Ru on itself. The slab was cut from the crystal at rev-vdW-DF2's lattice (a = 2.711, c = 4.276 Å), and is 6.5 Å thick, with its lowest 50% of atoms held. In rev-vdW-DF2 its surface energy is 10% above that of the lowest face that was tried, (0001). In rev-vdW-DF2's tests of this slab with Cl, CO and an adatom, a finer k-mesh than the energies' moved an energy of adsorption by up to 0.02 eV (1.0%), a wider cell (where the site was the same) by 0.008 eV (0.4%), and more held layers by 0.09 eV (4.8%), where the percentages are of those energies' mean size.", "method": "Plane-wave PAW DFT in our DFT code. rev-vdW-DF2 made the structures and vibrations, from starts that learned potentials proposed, and r²SCAN+rVV10, optB88-vdW and RPBE are single points on those structures. optB88-vdW is close kin to rev-vdW-DF2, so their agreement shows little. RPBE has no dispersion, so it binds large fragments too weakly, to the slab and to each other. A star marks what is adsorbed. Energies are electronic, with no zero-point energy unless they say so. PET-MAD ran with D3 dispersion. The slab is Ru56, with its lowest 28 atoms held, in a cell of 0.93 nm² by 22.5 Å, with a dipole correction. Its k-mesh is 2×2 shifted for structures and 3×3 for energies, which are extrapolated from a Gaussian smearing of 0.2 eV. Each energy had a search for lower electronic states. rev-vdW-DF2's also tested for a magnet, and the other methods have spin only where it found one. Each layer is the lowest that was found with every copy whole and touching the slab, and with no atom of the slab over about 1.8 Å from its site. It has to repeat with the cell, so an order that doesn't fit is missed. Copies may not come within bonding distance, of about 1.25 single bonds, except by metal, Si or B atoms, or as bare P. Nothing here tests a layer against breaking up, or against a compound of the film.", "known_errors": ["Against 9 binding energies of H, O and small molecules on Ru, Rh and Ir, derived from measurements, the mean absolute error was 0.33 eV (29% of the mean size) in rev-vdW-DF2, 0.49 (43%) in r²SCAN+rVV10, 0.33 (29%) in optB88-vdW and 0.29 (25%) in RPBE. In rev-vdW-DF2, all of them were too strong. RPBE's error is mostly that of NH₃ and two alkanes, which it binds too weakly or not at all. In rev-vdW-DF2, 7 differences between them of over 0.2 eV (0.61 on average) were 25% off, and 100% had the right sign. So rev-vdW-DF2 missed our pass mark (0.2 eV and 25%, with differences under 50% off and 85% right in sign). Trends between faces are barely tested. No measured case had a halogen, a precursor or a large ligand, or was on Mo or a compound.", "Against the 7 densest layers seen in vacuum on Ru and Rh, the mean absolute error was 0.10 of a layer (17% of the mean size) in rev-vdW-DF2, 0.14 (23%) in r²SCAN+rVV10, 0.10 (17%) in optB88-vdW and 0.08 (14%) in RPBE. Ours end where one more molecule binds by under 30 kT, partly at assumed temperatures, and Cl's and Br's were 56% and 31% too dense in rev-vdW-DF2, though slow sticking may limit the measured ones. Against 2 measured falls of binding with coverage on Ru, the mean absolute error was 0.18 eV (41% of the mean size) in rev-vdW-DF2, 0.15 (34%) in r²SCAN+rVV10, 0.18 (40%) in optB88-vdW and 0.07 (16%) in RPBE. So rev-vdW-DF2 met our pass mark (20% in the layers, and 0.2 eV and 50% in the falls). No measured case was of a large ligand, or on Mo or a compound.", "For 42 random fragments and faces, a search twice as long from another seed differed by 0.010 eV a copy on average over 216 counts (4% of their mean change with coverage), and 0.24 at worst, where no atom of the slab had moved by over 0.8 Å. Where one had, it was 0.037 eV a copy on average over 69 counts (11% of their mean change with coverage), and 0.23 at worst.", "In 54 random cases with no spin in the narrower cells, VASP's r²SCAN+rVV10 gave the changes in a copy's mean energy with coverage within 0.011 eV of this program's on average (2.4% of their mean size), and 0.05 eV at worst."], "search": "At each count the learned potential PET-MAD began 64 to 80 relaxations, of ordered and random arrangements and of changes to the lowest. Another learned potential also ranked the lowest, with short anneals. DFT relaxed up to 4 of each count, and a lower one may exist.", "reaction": "½ H2(g) → H*", "how_to_read": "A further copy's energy is the mean for those added since the row before. Structures have z from the clean slab's highest atom. Only the last listed copy vibrates, with everything else still, and it needn't be a typical one.", "clean_face_in_rev-vdW-DF2": {"sides_Å": [[9.76, 0.0], [-4.88, 9.49]], "repeats_of_its_smallest_cell": 7, "work_function_eV": 5.2, "highest_atoms_Å": "Ru 1.23 8.14 -2.28; Ru 1.23 5.43 -2.28; Ru 6.10 6.79 -2.28; Ru 1.23 2.72 -2.28; Ru 6.10 4.07 -2.28; Ru 1.23 0.01 -2.28; Ru 6.10 1.36 -2.28; Ru 3.48 6.78 -1.94; Ru 3.48 4.07 -1.94; Ru -1.40 5.43 -1.94; Ru 3.48 1.36 -1.94; Ru -1.40 2.72 -1.94; Ru -1.40 8.14 -1.94; Ru 8.35 0.00 -1.94; Ru 0.13 6.78 -0.28; Ru 0.13 4.07 -0.28; Ru 5.01 5.43 -0.28; Ru 0.13 1.36 -0.29; Ru 5.01 2.72 -0.28; Ru 5.01 8.14 -0.29; Ru 5.01 0.01 -0.28; Ru 2.35 8.14 0.00; Ru 2.35 5.43 0.00; Ru -2.53 6.78 0.00; Ru 2.35 2.72 0.00; Ru 7.22 4.07 0.00; Ru 2.35 0.01 0.00; Ru 7.22 1.36 0.00"}, "layers": [{"copies": 1, "per_nm²": 1.1, "each_further_copy_eV": {"rev-vdW-DF2": -0.67, "r²SCAN+rVV10": -0.8, "optB88-vdW": -0.61, "RPBE": -0.53, "range": "0.27 eV, 41% of their mean size (0.19 eV without RPBE)", "signs": "agree"}, "in_rev-vdW-DF2": {"copies_by_their_bonds": {"H to 3 Ru": 1}, "bonds_to_the_slab_Å": {"H–Ru": "1.86 to 1.93"}, "mean_bader_charge_e": -0.26, "work_function_eV": 5.21, "largest_move_of_a_slab_atom_Å": 0.04, "the_last_copy's_wavenumbers_cm-1": "742 765 1158", "structure_Å": "H 6.35 8.13 1.00"}}, {"copies": 4, "per_nm²": 4.3, "each_further_copy_eV": {"rev-vdW-DF2": -0.66, "r²SCAN+rVV10": -0.78, "optB88-vdW": -0.59, "RPBE": -0.51, "range": "0.27 eV, 43% of their mean size (0.19 eV without RPBE)", "signs": "agree"}, "mean_of_all_copies_eV": {"rev-vdW-DF2": -0.66, "r²SCAN+rVV10": -0.79, "optB88-vdW": -0.6, "RPBE": -0.52}, "in_rev-vdW-DF2": {"copies_by_their_bonds": {"H to 3 Ru": 4}, "bonds_to_the_slab_Å": {"H–Ru": "1.87 to 1.92"}, "to_the_nearest_other_copy_Å": "2.74 to 5.04", "mean_bader_charge_e": -0.26, "work_function_eV": 5.23, "largest_move_of_a_slab_atom_Å": 0.05, "the_last_copy's_wavenumbers_cm-1": "754 796 1164", "structure_Å": "H 1.47 9.45 1.00; H -3.40 10.84 1.00; H 6.37 5.45 1.00; H -3.42 2.71 1.00"}}, {"copies": 7, "per_nm²": 7.6, "each_further_copy_eV": {"rev-vdW-DF2": -0.59, "r²SCAN+rVV10": -0.71, "optB88-vdW": -0.51, "RPBE": -0.44, "range": "0.27 eV, 48% of their mean size (0.20 eV without RPBE)", "signs": "agree"}, "mean_of_all_copies_eV": {"rev-vdW-DF2": -0.63, "r²SCAN+rVV10": -0.75, "optB88-vdW": -0.56, "RPBE": -0.48}, "in_rev-vdW-DF2": {"copies_by_their_bonds": {"H to 3 Ru": 7}, "bonds_to_the_slab_Å": {"H–Ru": "1.87 to 2.02"}, "to_the_nearest_other_copy_Å": "2.71 to 3.55", "mean_bader_charge_e": -0.24, "work_function_eV": 5.23, "largest_move_of_a_slab_atom_Å": 0.04, "the_last_copy's_wavenumbers_cm-1": "745 817 1172", "structure_Å": "H -3.39 5.41 1.01; H 0.66 5.43 0.94; H 3.70 4.10 0.55; H 1.46 -1.35 1.00; H 3.73 12.18 0.56; H 6.34 -0.01 1.00; H 1.49 1.36 1.01"}}, {"copies": 9, "per_nm²": 9.7, "each_further_copy_eV": {"rev-vdW-DF2": -0.55, "r²SCAN+rVV10": -0.66, "optB88-vdW": -0.47, "RPBE": -0.4, "range": "0.26 eV, 50% of their mean size (0.19 eV without RPBE)", "signs": "agree"}, "mean_of_all_copies_eV": {"rev-vdW-DF2": -0.62, "r²SCAN+rVV10": -0.73, "optB88-vdW": -0.54, "RPBE": -0.47}, "in_rev-vdW-DF2": {"copies_by_their_bonds": {"H to 3 Ru": 6, "H to 2 Ru": 3}, "bonds_to_the_slab_Å": {"H–Ru": "1.86 to 2.01"}, "to_the_nearest_other_copy_Å": "2.72 to 3.02", "mean_bader_charge_e": -0.23, "work_function_eV": 5.19, "largest_move_of_a_slab_atom_Å": 0.04, "the_last_copy_is_bonded": "H to 3 Ru", "the_last_copy's_wavenumbers_cm-1": "738 813 1182", "structure_Å": "H 3.71 6.81 0.54; H -1.17 8.11 0.54; H 0.64 2.72 0.93; H 0.65 5.45 0.93; H 3.68 4.09 0.53; H 3.68 1.34 0.53; H -3.39 5.41 1.01; H 0.65 -0.02 0.93; H 1.48 9.51 1.01"}}, {"copies": 11, "per_nm²": 11.9, "each_further_copy_eV": {"rev-vdW-DF2": -0.55, "r²SCAN+rVV10": -0.66, "optB88-vdW": -0.47, "RPBE": -0.39, "range": "0.27 eV, 52% of their mean size (0.19 eV without RPBE)", "signs": "agree"}, "mean_of_all_copies_eV": {"rev-vdW-DF2": -0.6, "r²SCAN+rVV10": -0.72, "optB88-vdW": -0.53, "RPBE": -0.45}, "in_rev-vdW-DF2": {"copies_by_their_bonds": {"H to 3 Ru": 8, "H to 2 Ru": 3}, "bonds_to_the_slab_Å": {"H–Ru": "1.83 to 2.01"}, "to_the_nearest_other_copy_Å": "2.44 to 2.74", "mean_bader_charge_e": -0.22, "work_function_eV": 5.17, "largest_move_of_a_slab_atom_Å": 0.04, "the_last_copy_is_bonded": "H to 3 Ru", "the_last_copy's_wavenumbers_cm-1": "731 866 1180", "structure_Å": "H 8.67 2.67 0.51; H -1.20 10.86 0.52; H 3.68 -1.35 0.53; H 1.49 6.78 1.01; H -4.22 6.77 0.94; H 6.29 2.73 1.02; H 1.41 4.06 1.02; H 3.79 4.12 0.51; H 0.65 0.02 0.94; H -1.20 5.42 0.53; H 6.37 0.01 1.01"}}, {"copies": 14, "per_nm²": 15.1, "each_further_copy_eV": {"rev-vdW-DF2": -0.46, "r²SCAN+rVV10": -0.56, "optB88-vdW": -0.38, "RPBE": -0.31, "range": "0.25 eV, 58% of their mean size (0.18 eV without RPBE)", "signs": "agree"}, "mean_of_all_copies_eV": {"rev-vdW-DF2": -0.57, "r²SCAN+rVV10": -0.69, "optB88-vdW": -0.5, "RPBE": -0.42}, "in_rev-vdW-DF2": {"copies_by_their_bonds": {"H to 3 Ru": 7, "H to 2 Ru": 7}, "bonds_to_the_slab_Å": {"H–Ru": "1.84 to 1.97"}, "to_the_nearest_other_copy_Å": "2.41 to 2.42", "mean_bader_charge_e": -0.21, "work_function_eV": 5.09, "largest_move_of_a_slab_atom_Å": 0.05, "the_last_copy_is_bonded": "H to 3 Ru", "the_last_copy's_wavenumbers_cm-1": "750 821 1213", "structure_Å": "H 1.43 1.36 1.03; H -3.45 5.43 1.03; H 1.43 4.07 1.03; H 11.18 -1.35 1.03; H 3.78 6.78 0.48; H 3.78 4.07 0.48; H -1.10 8.13 0.48; H 8.66 2.71 0.48; H 1.43 6.78 1.02; H -1.10 5.42 0.48; H 3.78 1.36 0.48; H 8.66 0.00 0.48; H 6.31 2.71 1.03; H 1.43 9.49 1.02"}}, {"copies": 16, "per_nm²": 17.3, "each_further_copy_eV": {"rev-vdW-DF2": 0.0, "r²SCAN+rVV10": -0.02, "optB88-vdW": -0.07, "RPBE": 0.21, "range": "0.28 eV, of values near zero (0.07 eV without RPBE)", "signs": "differ, but only by RPBE's"}, "mean_of_all_copies_eV": {"rev-vdW-DF2": -0.5, "r²SCAN+rVV10": -0.6, "optB88-vdW": -0.44, "RPBE": -0.34}, "in_rev-vdW-DF2": {"copies_by_their_bonds": {"H to 2 Ru": 9, "H to 3 Ru": 7}, "bonds_to_the_slab_Å": {"H–Ru": "1.74 to 1.91"}, "to_the_nearest_other_copy_Å": "1.87 to 2.51", "mean_bader_charge_e": -0.19, "work_function_eV": 5.32, "largest_move_of_a_slab_atom_Å": 0.15, "the_last_copy_is_bonded": "H to 2 Ru", "the_last_copy's_wavenumbers_cm-1": "380 1024 1301", "structure_Å": "H 5.56 6.76 0.90; H 0.63 5.45 0.91; H -1.84 8.14 1.02; H 7.89 2.72 1.02; H 0.63 2.69 0.91; H 0.66 8.16 0.90; H 3.83 5.38 1.04; H -4.21 9.47 0.90; H 5.55 1.38 0.90; H 2.46 4.07 1.26; H 2.66 6.83 1.19; H 2.66 1.31 1.19; H 7.91 0.01 1.02; H 3.83 2.77 1.04; H 5.59 4.07 0.91; H -1.87 5.43 1.02"}}, {"copies": 21, "per_nm²": 22.7, "each_further_copy_eV": {"rev-vdW-DF2": -0.16, "r²SCAN+rVV10": -0.24, "optB88-vdW": -0.1, "RPBE": -0.01, "range": "0.23 eV, 180% of their mean size (0.14 eV without RPBE)", "signs": "too near zero to tell"}, "mean_of_all_copies_eV": {"rev-vdW-DF2": -0.42, "r²SCAN+rVV10": -0.52, "optB88-vdW": -0.36, "RPBE": -0.26}, "in_rev-vdW-DF2": {"copies_by_their_bonds": {"H to 2 Ru": 14, "H to 3 Ru": 7}, "bonds_to_the_slab_Å": {"H–Ru": "1.75 to 1.89"}, "to_the_nearest_other_copy_Å": "1.92 to 2.15", "mean_bader_charge_e": -0.15, "work_function_eV": 5.2, "largest_move_of_a_slab_atom_Å": 0.13, "the_last_copy_is_bonded": "H to 2 Ru", "the_last_copy's_wavenumbers_cm-1": "599 964 1311", "structure_Å": "H 0.64 8.13 0.88; H 0.64 2.71 0.88; H -2.38 5.42 1.26; H 3.85 5.43 1.04; H -1.02 6.78 1.04; H 3.86 2.72 1.04; H 3.86 8.14 1.04; H 7.38 2.71 1.26; H -1.02 9.49 1.04; H 8.73 1.36 1.04; H 7.38 0.00 1.26; H 2.50 1.36 1.26; H -2.38 8.13 1.26; H 5.52 6.78 0.88; H 5.52 4.07 0.88; H 0.64 0.00 0.88; H 5.52 1.36 0.88; H 0.64 5.42 0.88; H 2.50 4.07 1.26; H -1.02 4.07 1.04; H 2.50 6.78 1.26"}}, {"copies": 22, "per_nm²": 23.8, "each_further_copy_eV": {"rev-vdW-DF2": 0.05, "r²SCAN+rVV10": -0.03, "optB88-vdW": 0.1, "RPBE": 0.15, "range": "0.18 eV, of values near zero (0.13 eV without RPBE)", "signs": "too near zero to tell"}, "mean_of_all_copies_eV": {"rev-vdW-DF2": -0.4, "r²SCAN+rVV10": -0.49, "optB88-vdW": -0.34, "RPBE": -0.25}, "in_rev-vdW-DF2": {"copies_by_their_bonds": {"H to 2 Ru": 14, "H to 3 Ru": 7, "H to 1 Ru": 1}, "bonds_to_the_slab_Å": {"H–Ru": "1.60 to 1.89"}, "to_the_nearest_other_copy_Å": "1.62 to 2.17", "mean_bader_charge_e": -0.14, "work_function_eV": 5.1, "largest_move_of_a_slab_atom_Å": 0.32, "the_last_copy_is_bonded": "H to 3 Ru", "the_last_copy's_wavenumbers_cm-1": "758 822 1213", "structure_Å": "H 2.50 1.35 1.26; H 0.65 2.71 0.88; H 5.53 6.77 0.88; H 7.43 0.09 1.27; H -1.01 9.47 1.03; H 2.15 8.13 1.90; H 3.86 2.72 1.04; H -1.01 6.81 1.03; H 7.36 2.72 1.26; H 2.55 6.69 1.28; H -1.02 4.07 1.04; H 2.48 4.06 1.26; H -2.37 5.43 1.26; H 3.85 5.40 1.04; H 0.63 8.13 0.87; H 5.54 1.34 0.88; H 5.52 4.07 0.88; H 0.66 5.44 0.88; H -2.39 8.13 1.25; H 3.92 8.14 1.12; H 8.72 1.39 1.04; H -4.23 9.49 0.88"}}], "denser_layers": "The search stopped at our limit of 24 copies a nm². The last rows may lie past any real saturation.", "whether_the_methods_agree_on_further_copies": {"margin_eV": 0.05, "on_each_member's_sign": {"agree": 6, "disagree": 1, "too_close_to_tell": 2}, "on_each_pair's_order": {"agree": 30, "disagree": 1, "too_close_to_tell": 5}}, "run_times": ["a search for a fragment's layers with the learned potential PET-MAD (78 atoms): 1,295 s on 16 vCPUs (Intel Xeon).", "anneals by molecular dynamics, and relaxations with a learned potential, and not DFT, 9 runs (57 to 78 atoms): 60 to 175 s each on one shared H100.", "relaxations with a learned potential, and not DFT, 9 runs (57 to 78 atoms): 1 to 2 s each on one shared H100.", "rev-vdW-DF2 relaxation of a slab in our DFT code, 38 runs (56 to 78 atoms): 23 to 197 s each on 16 vCPUs (AMD EPYC, Intel Xeon).", "rev-vdW-DF2 single point on a slab in our DFT code, with a search for lower electronic states, 11 runs (56 to 78 atoms): 19 to 777 s each on 16 vCPUs (AMD EPYC, Intel Xeon).", "r²SCAN+rVV10 single point on a slab in our DFT code, with a search for lower electronic states, 10 runs (56 to 78 atoms): 92 to 438 s each on 16 vCPUs (AMD EPYC, Intel Xeon).", "optB88-vdW single point on a slab in our DFT code, with a search for lower electronic states, 10 runs (56 to 78 atoms): 26 to 119 s each on 16 vCPUs (AMD EPYC, Intel Xeon).", "RPBE single point on a slab in our DFT code, with a search for lower electronic states, 10 runs (56 to 78 atoms): 25 to 68 s each on 16 vCPUs (AMD EPYC, Intel Xeon).", "rev-vdW-DF2 force constants of an adsorbate by finite differences in our DFT code, 9 runs (57 to 78 atoms): 56 to 271 s each on 16 vCPUs (AMD EPYC, Intel Xeon)."]}